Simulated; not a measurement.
{"formula": "Tl2CuMnBr5", "space_group": "Cmc2_1", "property": "effective masses", "method": {"name": "r²SCAN+U+rVV10 without spin–orbit coupling or phonons, as the bare bands' conductivity masses, averaged over each edge's carriers at 300 K", "program": "The DFT code and BoltzTraP2 26.3.1"}, "notes": ["A carrier's mass is the harmonic mean over directions.", "The distance to the next band is the least at one k-point, among the states within 0.1 eV of the edge.", "Spin–orbit coupling on its heavy atoms can change the masses markedly.", "The moments are held in their order, which a real crystal may have lost at 300 K. Another order, even of nearly the same energy, can halve or double a heavy mass.", "Values are capped at 50 mₑ. A heavier mass is only rough, and the interpolation's noise can make it far too light.", "These masses can depend strongly on the U, and with the same U two codes differed by a quarter in one of our tests. Real carriers in such a crystal may hop as small polarons, which are left out.", "Coordinates of k are in the reciprocal axes of the conventional cell.", "The remaining notes are on the crystal's structure and ground state.", "r²SCAN binds monovalent Cu in halides too weakly against divalent Cu and the metal, by 0.3 to 0.5 eV for each Cu atom in our tests against measurement. So it makes the real CuCl, CuBr and CuI unstable, and halides with less Cu too stable.", "In our tests on five chlorides and bromides, the gap in r²SCAN with a U was up to 1.5 eV too narrow.", "With spin–orbit coupling a gap in r²SCAN+U+rVV10 is usually too narrow, so it needn't be nearer the real one than the gap without.", "r²SCAN+U+rVV10 can choose the wrong magnetic order, or give one to a crystal that really has none."], "caution": "Some of these results are doubtful; see the notes after them.", "values": {"electron_mass_mₑ": 0.61, "electron_masses_by_direction_mₑ": {"along a": 0.37, "along c": 0.46, "along b": 15}, "electron_density_of_states_mass_mₑ": 1.3, "effective_density_of_conduction_states_at_300_K_per_cm3": 3.8e+19, "conduction_bottom_at": "near k = (0.49, 0.03, 0)", "distance_to_the_next_conduction_band_of_its_spin_eV": 0.57, "hole_mass_mₑ": 3.7, "hole_masses_by_direction_mₑ": {"along a": 1.5, "along c": 6.8, "along b": "over 50"}, "hole_density_of_states_mass_mₑ": 5.3, "effective_density_of_valence_states_at_300_K_per_cm3": 3e+20, "valence_top_at": "Γ", "distance_to_the_next_valence_band_of_its_spin_eV": 0.0}, "structure": {"cell": {"a": 4.069, "b": 18.501, "c": 13.565}, "sites": [["Tl", "4a", 0, 0.122, 0], ["Tl", "4a", 0, 0.1253, 0.3651], ["Cu", "4a", 0, 0.4461, 0.2743], ["Mn", "4a", 0, 0.1968, 0.6735], ["Br", "4a", 0, 0.0497, 0.675], ["Br", "4a", 0, 0.3021, 0.0415], ["Br", "4a", 0, 0.3067, 0.3128], ["Br", "4a", 0, 0.3403, 0.6807], ["Br", "4a", 0, 0.5022, 0.4311]], "relaxed_in": "r²SCAN+U+rVV10 (U = 1.7 eV on Mn)", "starting_structure": "a calculated one from the Alexandria database"}, "ground_state": {"method": "r²SCAN+U+rVV10", "program": "dft", "energy_above_hull_meV_per_atom": 24, "magnetic_order": "antiferromagnetic"}, "notes_on_the_results": {"notes": ["Holes, whose edge lies at Γ: 1.49 mₑ along a, 6.81 along c and 510 along b, with a harmonic mean of 3.67. Their density-of-states mass, with all bands and valleys, is 5.28 mₑ. At the edge's own wavevector, the next band of its spin lies 0.08 eV lower. Among the states within 0.1 eV of the edge, that vertical distance falls to zero.", "The remaining notes are on the crystal's structure and ground state.", "The crystal's relaxation moved far from the starting structure."], "on_the_method": {"known_error": "We have no test on magnets or on bands as narrow as its holes', whose masses depend strongly on the functional and the U, and whose real carriers often hop as small polarons."}}, "run_times": {"this_property": ["r²SCAN+U+rVV10 single point with band energies, 6 runs (18 atoms, 80 k-points, spin-polarised): from 24 s (bands at 1 k-point) to 3.4 min (bands at 320 k-points) on 16 vCPUs (Intel Xeon), summing to 13 min.", "BoltzTraP2, band interpolation and Boltzmann transport (18 atoms, 16 bands, 445 irreducible k-points): 9 s on 4 vCPUs (AMD EPYC).", "Together these used 3.6 vCPU-hours."]}}